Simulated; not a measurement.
{"material": "amorphous Sb₄₀Se₅₅S₅", "nominal_atomic_percent": {"S": 5.0, "Sb": 40.0, "Se": 55.0}, "how_its_cells_were_made": "A learned potential (a NEP) cooled 6 melts of about 100 atoms (starting temperature 1200 K) at 0.7 to 6.3 K/ps, under 0.3 GPa, and another, PET-MAD, annealed them. VASP, in r²SCAN+rVV10 without spin, then relaxed each glass's atoms and volume at 0 K. The melts were cooled under a load, which was chosen to bring six trial glasses near their measured densities. So fast a quench leaves more disorder than a real glass has, and the composition may really crystallise or unmix.", "cell": "Number 5 of 6. One cell's values scatter about the glass's.", "atoms_in_the_cell": {"S": 5, "Sb": 40, "Se": 55}, "structure": {"method": "A learned potential's quench, last relaxed in r²SCAN+rVV10 by our DFT code.", "cubic_cell_side_angstrom": 14.476, "positions_angstrom": {"S": [[5.2, 6.43, 13.22], [4.33, 13.11, 3.16], [7.88, 4.19, 14.37], [7.32, 12.63, 11.59], [2.6, 5.63, 4.95]], "Sb": [[13.52, 2.36, 12.34], [1.07, 0.69, 6.35], [0.81, 6.17, 11.51], [4.29, 4.03, 10.72], [2.68, 1.02, 12.03], [4.89, 14.01, 5.44], [6.45, 2.97, 8.07], [9.31, 13.87, 9.14], [9.23, 2.43, 1.23], [6.87, 9.9, 9.03], [3.89, 9.95, 6.67], [11.07, 10.26, 9.16], [14.43, 5.58, 0.94], [4.17, 8.23, 11.79], [13.24, 1.72, 2.41], [8.25, 9.21, 13.12], [3.36, 0.81, 2.4], [0.39, 11.36, 8.08], [9.56, 10.19, 5.35], [8.53, 12.98, 2.94], [1.8, 11.69, 3.87], [10.1, 6.39, 9.61], [0.65, 4.15, 5.11], [9.87, 2.07, 5.13], [1.39, 7.68, 4.36], [5.45, 13.65, 10.34], [11.97, 10.0, 13.27], [12.81, 3.58, 8.77], [3.09, 11.5, 12.43], [4.69, 7.26, 1.0], [7.34, 14.17, 13.56], [7.16, 7.79, 4.15], [5.51, 3.5, 0.02], [14.35, 10.28, 1.04], [12.29, 13.18, 5.68], [8.67, 2.85, 11.6], [10.68, 6.7, 0.52], [6.47, 3.38, 4.13], [14.34, 13.07, 12.02], [12.48, 6.82, 6.56]], "Se": [[10.53, 9.28, 0.87], [12.63, 12.17, 0.11], [7.09, 8.21, 10.95], [0.56, 3.04, 10.33], [0.75, 0.86, 13.78], [2.83, 13.37, 7.0], [6.56, 4.97, 9.8], [9.84, 13.6, 6.54], [12.67, 2.18, 4.88], [12.93, 6.87, 13.68], [9.79, 7.82, 4.28], [13.92, 10.38, 3.56], [12.49, 0.19, 11.2], [12.67, 10.64, 6.7], [8.74, 12.33, 0.47], [4.84, 10.08, 13.68], [7.05, 10.4, 4.59], [10.63, 11.55, 3.38], [3.85, 2.62, 8.57], [4.26, 11.18, 10.05], [4.12, 13.73, 13.39], [3.77, 1.84, 4.79], [1.95, 11.82, 1.3], [6.4, 4.84, 6.29], [5.87, 1.39, 1.58], [11.67, 3.39, 0.89], [10.41, 0.41, 3.14], [1.49, 4.6, 13.53], [1.52, 7.56, 1.72], [4.46, 4.85, 1.99], [5.4, 8.15, 7.79], [0.66, 14.12, 3.96], [13.86, 10.83, 10.43], [2.92, 6.14, 9.95], [9.96, 10.85, 11.81], [9.08, 4.05, 3.49], [14.33, 5.55, 7.91], [1.73, 13.89, 10.29], [7.27, 7.62, 1.59], [11.78, 4.64, 10.89], [1.68, 8.36, 12.72], [12.18, 7.99, 9.75], [1.0, 3.16, 2.6], [6.35, 1.73, 11.56], [6.89, 13.58, 8.17], [9.16, 8.72, 8.03], [7.29, 1.18, 5.28], [13.27, 5.84, 4.23], [3.76, 8.98, 4.22], [13.51, 14.21, 7.76], [9.58, 1.95, 9.19], [9.4, 6.89, 12.74], [10.63, 5.12, 7.28], [9.66, 0.89, 13.08], [1.65, 9.02, 7.63]]}}, "density": {"method": "The volume that VASP's r²SCAN+rVV10 gave after the learned potential's quench.", "known_error": "It was about 4% under the measured density in 32 chalcogenide glasses and films.", "g_per_cm3": 5.13}, "thermal_conductivity": {"method": "Calculated by the harmonic theory of Allen and Feldman, in r²SCAN+rVV10 without spin, by our plane-wave PAW DFT code. That relaxed the cell's atoms again at its volume, to 0.003 eV/Å, and found its force constants by perturbation theory, at 300 eV and Γ. They were interpolated to 4×4×4 wavevectors, with the long-ranged forces of the Born charges. A mode's diffusivity sums its couplings to the others by the heat flux, and we gave that sum's delta function a Gaussian's standard deviation of 0.34 meV, which is four spacings of the lower half of the modes. The modes have Bose–Einstein statistics, and the structure is frozen at every temperature. Anharmonicity, the long free paths of sound waves, any electrons' heat and a film's interfaces are left out.", "known_error": "It usually reads low, and it failed its check on changes. For about 35 chalcogenide glasses and films at room temperature, it gave a median of about 0.75 of the measured value, and 0.6 to 1.15 for eight in ten. Most bulk selenides read about 0.7, as did Ge₂Sb₂Te₅, the best-measured film, while one laboratory's films and two Te-rich glasses mostly read high. It followed the changes among bulk Ge–Ga–Se glasses, but among like tellurides it did worse than assuming none. Other temperatures are unchecked, and many such glasses soften or crystallise below 600 K.", "cautions": ["Some of these results are doubtful; see the notes after them."], "at_300_k_w_per_m_k": 0.183, "along_x_y_and_z_at_300_k_w_per_m_k": [0.2, 0.175, 0.175], "by_temperature_w_per_m_k": {"100 K": 0.161, "150 K": 0.174, "200 K": 0.179, "250 K": 0.182, "300 K": 0.183, "400 K": 0.185, "500 K": 0.185, "600 K": 0.186}, "notes_on_the_results": {"cautions": ["In this cell, some interpolated modes away from Γ are imaginary, and are left out."]}}, "dielectric_response": {"method": "Perturbation theory in r²SCAN+rVV10 by our DFT code, on one shifted k-point, with the ions' part from the harmonic modes at Γ. One soft mode can dominate that part in a cell.", "known_error": "These weren't checked against measurements, and defect levels in a quenched cell's gap can inflate them. In 99 chalcogenide cells the electronic constant was a median 6% above that of a method in VASP, and the static one 9%. In this cell, the program warned that the k-points may be too few for this response.", "electronic_dielectric_constant": 10.7, "static_dielectric_constant": 29.3, "mean_born_charges_e": {"S": -2.36, "Sb": 3.36, "Se": -2.23}}, "notes_on_the_results": {"remarks": ["1 of the 6 melts showed Bragg peaks at first, and ended amorphous only when cooled again, faster."]}, "run_times": ["r²SCAN+rVV10 relaxation, perturbation theory with a field and Allen–Feldman sums in our DFT code (100 atoms): 1,062 s on 16 vCPUs (AMD EPYC)."]}